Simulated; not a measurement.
{"formula": "Ag2BeSnS4", "space_group": "I-4", "property": "point defect", "of": {"defect": "N on S's site"}, "method": {"name": "HSE06 supercell at one k-point, with the atoms held where r²SCAN left them after a search in PBEsol, and corrected for its size", "program": "VASP 6.6.1, with our DFT code for the band gap and the permittivities, and pydefect 0.10.1 for the correction"}, "notes": ["Charges from +1 to −1 were calculated, in a supercell of 48 atoms whose images lie 10.4 Å apart. There, at one mean-value k-point, away from Γ, VASP relaxed nine defect structures with PBEsol, and then, with r²SCAN, the best at each charge that the defect held. A relaxation stops, often at its first step in the second functional, once it is predicted to gain under 4 meV more in the first or 8 meV in the second, and that gain is counted. One that runs out of steps may have up to 50 meV left. The size correction (after Kumagai and Oba) uses a static permittivity of 9.5 to 9.7 by axis.", "Only the nearest neighbours are listed, so longer bonds may be left out.", "The remaining notes are on the crystal's structure and ground state.", "r²SCAN puts Cu's and Ag's filled d levels too high, so such a compound's gap is typically 0.6 to 1.1 eV too narrow, and can close."], "structure": {"cell": {"a": 5.734, "c": 10.32}, "sites": [["Ag", "2a", 0, 0, 0], ["Ag", "2c", 0, 0.5, 0.25], ["Be", "2b", 0, 0, 0.5], ["Sn", "2d", 0, 0.5, 0.75], ["S", "8g", 0.2079, 0.2273, 0.6133]], "relaxed_in": "r²SCAN", "starting_structure": "a calculated one from the Alexandria database"}, "values": {"host_band_gap_eV": 2.08, "stable_charges": [0, -1], "transition_levels": [{"charges": "0/-1", "above_valence_band_eV": 0.58, "below_conduction_band_eV": 1.5}]}, "ground_state": {"method": "r²SCAN", "program": "our DFT code", "energy_above_hull_meV_per_atom": 2, "magnetic_order": "none"}, "notes_on_the_results": {"notes": ["VASP then ran HSE06 on two of the defect's structures and on the perfect cell, with the atoms held. Those are the states that were stable in r²SCAN or might become so, and the hybrid hasn't tested any other charge. The valence-band top is the perfect cell's highest level, moved by r²SCAN's step from its k-point to the true top, and the gap of 2.1 eV is HSE06's by our DFT code. These values leave out spin–orbit coupling, which hardly changes the ground state's gap.", "As the Fermi level rises through the gap, the defect's charge goes from 0 to −1. (0/−1) lies 0.58 eV above the valence-band top and 1.50 eV below the conduction-band bottom. No positive state was found to be stable in the gap.", "Counting from the valence-band top, the study from r²SCAN's energies, in the same gap, has (0/−1) at 0.76 eV.", "At a charge of −1, it has 1 Be at 1.62 Å, 1 Sn at 2.00 Å and 2 Ag at 2.26 Å, where S had 1 Be at 2.12 Å, 1 Sn at 2.42 Å and 2 Ag at 2.56 Å. At a charge of 0, with one unpaired electron and 45% of the atoms' spin on one N, it has 1 Be at 1.65 Å, 1 Sn at 2.06 Å and 2 Ag at 2.24 Å, where S had 1 Be at 2.12 Å, 1 Sn at 2.42 Å and 2 Ag at 2.56 Å."], "on_the_method": {"known_error": "Only two deep acceptors' levels were checked, which were 0.06 and 0.13 eV deeper than measured."}}, "run_times": {"this_property": ["Our DFT code, r²SCAN single point (8 atoms, 4×4×4 k-mesh): 7 s on 4 vCPUs (AMD EPYC).", "Our DFT code, HSE06 single point with band energies (8 atoms, 5×5×5 k-mesh, bands at 3 k-points): 65 s on 16 vCPUs (AMD EPYC).", "Our DFT code, r²SCAN single point with band energies (8 atoms, 5×5×5 k-mesh, bands at 4 k-points): 8 s on 4 vCPUs (AMD EPYC).", "Our DFT code, r²SCAN DFPT Γ-point phonons, permittivity and Born charges with their ground state (8 atoms, 128 k-points, further k-points of its own for the field's response): 47 s on 16 vCPUs (AMD EPYC).", "pydefect, finite-size charge corrections, 15 runs: 2 to 3 s each on 4 vCPUs (AMD EPYC), summing to 32 s.", "Its runs, timed or not, include those on the perfect crystal, and the semilocal search for the defect's structures."]}}